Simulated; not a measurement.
{"formula": "Mg2Ag3In", "space_group": "Cmmm", "property": "relaxed structure and formation energy", "method": {"name": "r²SCAN", "program": "dft", "known_error": "On alloys and other crystals with few anions or none in our tests, it missed measured formation enthalpies by 0.05 eV per atom and volumes by 1.5% on average. Its competing phases and elements may have used any of our builds. Put on one zero, their energies agreed within 0.13 meV per atom in nine of ten, but about one magnetic run in fifty ended in another state."}, "notes": ["A learned potential took the relaxation's first steps, and DFT finished it. No distortion of lower symmetry was looked for, except any that an order of spins or orbitals brings, so the crystal may be unstable against one.", "The hull is built from a list of measured and predicted phases of these elements, in the same method. Most of those were relaxed by a learned potential and then loosely by DFT, which in a few left the potential's cell as it was.", "In our tests the cohesive energies of 22 transition metals missed by 0.4 eV per atom on average, and a compound carries its elements' errors in proportion.", "The states at the Fermi level are averaged over about 0.1 eV.", "A label such as Mg1 counts that element's sites, in the structure's order.", "The formation energy is relative to hcp Mg, fcc Ag and tetragonal In."], "structure": {"cell": {"a": 4.705, "b": 14.149, "c": 6.684}, "sites": [["Mg", "2a", 0, 0, 0], ["Mg", "2d", 0, 0, 0.5], ["Mg", "4i", 0, 0.3337, 0], ["Ag", "4l", 0, 0.5, 0.2369], ["Ag", "8n", 0, 0.1661, 0.2399], ["In", "4j", 0, 0.3373, 0.5]], "relaxed_in": "r²SCAN", "before_relaxation": {"source": "a calculated one from the Alexandria database", "space_group": "Cmmm", "cell": {"a": 4.794, "b": 14.35, "c": 6.654}, "sites": [["Mg", "2a", 0, 0, 0], ["Mg", "2d", 0, 0, 0.5], ["Mg", "4i", 0, 0.3332, 0], ["Ag", "4l", 0, 0.5, 0.2378], ["Ag", "8n", 0, 0.1655, 0.2398], ["In", "4j", 0, 0.3374, 0.5]]}}, "values": {"formation_energy_eV_per_atom": -0.166, "energy_above_hull_meV_per_atom": 13, "cohesive_energy_eV_per_atom": 2.57, "band_gap_eV": 0.0, "states_at_fermi_level_per_eV_per_atom": 0.23, "unenhanced_sommerfeld_coefficient_mJ_per_K2_per_mol_of_atoms": 0.53, "density_g_per_cm3": 7.27, "volume_Å3_per_atom": 18.54, "magnetic_order": "none", "dimensions_of_bonding": 3, "is_polar": false, "nearest_neighbours_Å": {"Mg–Ag": 2.84, "Ag–In": 2.9}, "neighbours": {"Mg1": "8 Ag (4 at 2.84 and 4 at 2.85 Å) and 6 Mg (4 at 3.33 and 2 at 3.34 Å)", "Mg2": "8 Ag (4 at 2.92 and 4 at 2.94 Å), 4 In at 3.29 Å and 2 Mg at 3.34 Å", "Mg3": "8 Ag (2 at 2.84, 4 at 2.85 and 2 at 2.86 Å), 4 Mg (2 at 3.33 and 2 at 3.34 Å) and 2 In at 3.34 Å", "Ag1": "6 Mg (4 at 2.84 and 2 at 2.94 Å), 2 In at 2.90 Å and 5 Ag (1 at 3.17 and 4 at 3.33 Å)", "Ag2": "5 Mg (3 at 2.85, 1 at 2.86 and 1 at 2.92 Å), 3 In (2 at 2.93 and 1 at 2.98 Å) and 5 Ag (1 at 3.21, 2 at 3.33 and 2 at 3.34 Å)", "In": "8 Ag (2 at 2.90, 4 at 2.93 and 2 at 2.98 Å), 4 Mg (2 at 3.29 and 2 at 3.34 Å) and 2 In at 3.41 Å"}, "lowest_mixture_of_other_formulas": [{"formula": "Mg5Ag6In", "space_group": "Immm", "share_of_atoms": 0.5, "formation_energy_eV_per_atom": -0.198, "structure_is_from": "Alexandria"}, {"formula": "MgAg2In", "space_group": "Fm-3m", "share_of_atoms": 0.5, "formation_energy_eV_per_atom": -0.159, "structure_is_from": "the Materials Project"}], "energy_above_that_mixture_meV_per_atom": 13}, "notes_on_the_results": {"notes": ["Another structure of this formula, one built by analogy with a form of Y₃Mg₂In, in space group P-3m1, lies 12 meV per atom below the crystal. That structure has a formation energy of −0.178 eV per atom and 18.5 Å³ per atom, and is listed with 6 atoms in its primitive cell. On its own mesh of k-points, that structure's gap is zero in r²SCAN.", "The relaxed crystal is itself among the listed phases, one from Alexandria.", "No lower state came from starting with parallel spins."]}, "run_times": {"relaxation_and_ground_state": ["The learned potential PET-MAD, first guess at the structure, which DFT may not use (12 atoms): 11 s on 4 vCPUs (Intel Xeon).", "r²SCAN single point, 5 runs (12 atoms): from 11 s (144 k-points, spin-polarised, light settings) to 27 s (384 k-points) on 4 vCPUs (AMD EPYC), summing to 84 s.", "r²SCAN relaxation, 2 runs (12 atoms, 5 steps): 11 s (162 k-points) and 15 s (384 k-points) on 16 vCPUs (AMD EPYC).", "r²SCAN single point with band energies (12 atoms, 192 k-points, bands at 190 k-points): 13 s on 16 vCPUs (AMD EPYC).", "Together these used 17 vCPU-minutes."]}}